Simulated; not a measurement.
{"series": "dissociative adsorption, as the site changes (reaction: H₂O(g) → OH* + H*; crystal: Si; face: (001)-2×1 with rebonded SB steps; cover of the other sites: none)", "what_changes": "the site", "about": "These values are gathered from the members' own records, and the series may have further members that aren't given here. A pair of members is compared in the methods that have both. The methods disagree on it if two put it in opposite orders, each by more than any stated margin, and it's otherwise too close to tell if one is within that margin. Signs are counted likewise. A percentage is null where the mean size is within the margin. Agreement between methods doesn't show that they're right.", "quantities": [{"quantity": "the barrier from the lowest earlier minimum on the surface to the saddle, in eV", "methods_and_checks": ["Plane-wave PAW DFT on slabs in the DFT code, with no zero-point terms. A learned potential proposed the structures, r²SCAN+rVV10 converged them, and any other method is a single point on those. This sort of step missed our check against measurements. Against 3 measured activation energies of hydrides' and HCl's sticking on Si(001) and Ge(001), with zero-point terms added and the lowest of our mechanisms for each, r²SCAN+rVV10 was off by 0.33 eV on average (98% of their mean size), and too low in each. On the same structures the error was 0.26 eV (77%) in HSE06-D3(BJ), 0.21 eV (62%) in rev-vdW-DF2, 0.19 eV (57%) in RPBE. An apparent activation energy of sticking is only a rough measure of the saddle's energy from the gas. RPBE has no dispersion term, so can put a state that dispersion binds, as it does a large adsorbed molecule, far too high. The methods' agreement is therefore also counted without it."], "members": [{"member": "at the two atoms of the upper terrace's last dimer (bare Si and bare Si)", "note": "Its own record lists a doubt.", "r²SCAN+rVV10": 0.49, "HSE06-D3(BJ)": 0.53, "rev-vdW-DF2": 0.45, "RPBE": 0.45}, {"member": "at two neighbouring rebonded atoms at a step's foot (bare Si and bare Si)", "note": "Its own record lists a doubt.", "r²SCAN+rVV10": 0.1, "HSE06-D3(BJ)": 0.19, "rev-vdW-DF2": 0.11, "RPBE": 0.16}], "agreement": {"margin": 0.03, "all methods but RPBE": {"on_each_member's_sign": {"agree": 2, "disagree": 0}, "on_each_pair's_order": {"agree": 1, "disagree": 0}}, "all methods": {"on_each_member's_sign": {"agree": 2, "disagree": 0}, "on_each_pair's_order": {"agree": 1, "disagree": 0}}, "HSE06-D3(BJ) against r²SCAN+rVV10": {"on_each_member's_sign": {"agree": 2, "disagree": 0}, "on_each_pair's_order": {"agree": 1, "disagree": 0}, "mean_difference": 0.065, "mean_absolute_difference_as_percent_of_the_mean_size": 22.0, "mean_absolute_difference_in_changes_between_members_as_percent_of_their_mean_size": 12.8}, "rev-vdW-DF2 against r²SCAN+rVV10": {"on_each_member's_sign": {"agree": 2, "disagree": 0}, "on_each_pair's_order": {"agree": 1, "disagree": 0}, "mean_difference": -0.015, "mean_absolute_difference_as_percent_of_the_mean_size": 8.5, "mean_absolute_difference_in_changes_between_members_as_percent_of_their_mean_size": 12.8}, "RPBE against r²SCAN+rVV10": {"on_each_member's_sign": {"agree": 2, "disagree": 0}, "on_each_pair's_order": {"agree": 1, "disagree": 0}, "mean_difference": 0.01, "mean_absolute_difference_as_percent_of_the_mean_size": 16.9, "mean_absolute_difference_in_changes_between_members_as_percent_of_their_mean_size": 25.6}}}, {"quantity": "the largest rise on the whole way from the reactants to the products, any desorption included, in eV", "methods_and_checks": ["Plane-wave PAW DFT on slabs in the DFT code, with no zero-point terms. A learned potential proposed the structures, r²SCAN+rVV10 converged them, and any other method is a single point on those. This sort of step missed our check against measurements. Against 3 measured activation energies of hydrides' and HCl's sticking on Si(001) and Ge(001), with zero-point terms added and the lowest of our mechanisms for each, r²SCAN+rVV10 was off by 0.33 eV on average (98% of their mean size), and too low in each. On the same structures the error was 0.26 eV (77%) in HSE06-D3(BJ), 0.21 eV (62%) in rev-vdW-DF2, 0.19 eV (57%) in RPBE. An apparent activation energy of sticking is only a rough measure of the saddle's energy from the gas. RPBE has no dispersion term, so can put a state that dispersion binds, as it does a large adsorbed molecule, far too high. The methods' agreement is therefore also counted without it."], "members": [{"member": "at the two atoms of the upper terrace's last dimer (bare Si and bare Si)", "note": "Its own record lists a doubt.", "r²SCAN+rVV10": 0.49, "HSE06-D3(BJ)": 0.53, "rev-vdW-DF2": 0.45, "RPBE": 0.45}, {"member": "at two neighbouring rebonded atoms at a step's foot (bare Si and bare Si)", "note": "Its own record lists a doubt.", "r²SCAN+rVV10": 0.1, "HSE06-D3(BJ)": 0.19, "rev-vdW-DF2": 0.11, "RPBE": 0.16}], "agreement": {"margin": 0.03, "all methods but RPBE": {"on_each_member's_sign": {"agree": 2, "disagree": 0}, "on_each_pair's_order": {"agree": 1, "disagree": 0}}, "all methods": {"on_each_member's_sign": {"agree": 2, "disagree": 0}, "on_each_pair's_order": {"agree": 1, "disagree": 0}}, "HSE06-D3(BJ) against r²SCAN+rVV10": {"on_each_member's_sign": {"agree": 2, "disagree": 0}, "on_each_pair's_order": {"agree": 1, "disagree": 0}, "mean_difference": 0.065, "mean_absolute_difference_as_percent_of_the_mean_size": 22.0, "mean_absolute_difference_in_changes_between_members_as_percent_of_their_mean_size": 12.8}, "rev-vdW-DF2 against r²SCAN+rVV10": {"on_each_member's_sign": {"agree": 2, "disagree": 0}, "on_each_pair's_order": {"agree": 1, "disagree": 0}, "mean_difference": -0.015, "mean_absolute_difference_as_percent_of_the_mean_size": 8.5, "mean_absolute_difference_in_changes_between_members_as_percent_of_their_mean_size": 12.8}, "RPBE against r²SCAN+rVV10": {"on_each_member's_sign": {"agree": 2, "disagree": 0}, "on_each_pair's_order": {"agree": 1, "disagree": 0}, "mean_difference": 0.01, "mean_absolute_difference_as_percent_of_the_mean_size": 16.9, "mean_absolute_difference_in_changes_between_members_as_percent_of_their_mean_size": 25.6}}}, {"quantity": "the saddle's energy from the gas, in eV", "methods_and_checks": ["Plane-wave PAW DFT on slabs in the DFT code, with no zero-point terms. A learned potential proposed the structures, r²SCAN+rVV10 converged them, and any other method is a single point on those. This sort of step missed our check against measurements. Against 3 measured activation energies of hydrides' and HCl's sticking on Si(001) and Ge(001), with zero-point terms added and the lowest of our mechanisms for each, r²SCAN+rVV10 was off by 0.33 eV on average (98% of their mean size), and too low in each. On the same structures the error was 0.26 eV (77%) in HSE06-D3(BJ), 0.21 eV (62%) in rev-vdW-DF2, 0.19 eV (57%) in RPBE. An apparent activation energy of sticking is only a rough measure of the saddle's energy from the gas. RPBE has no dispersion term, so can put a state that dispersion binds, as it does a large adsorbed molecule, far too high. The methods' agreement is therefore also counted without it."], "members": [{"member": "at the two atoms of the upper terrace's last dimer (bare Si and bare Si)", "note": "Its own record lists a doubt.", "r²SCAN+rVV10": -0.46, "HSE06-D3(BJ)": -0.39, "rev-vdW-DF2": -0.36, "RPBE": -0.02}, {"member": "at two neighbouring rebonded atoms at a step's foot (bare Si and bare Si)", "note": "Its own record lists a doubt.", "r²SCAN+rVV10": -0.85, "HSE06-D3(BJ)": -0.74, "rev-vdW-DF2": -0.69, "RPBE": -0.31}], "agreement": {"margin": 0.03, "all methods but RPBE": {"on_each_member's_sign": {"agree": 2, "disagree": 0}, "on_each_pair's_order": {"agree": 1, "disagree": 0}}, "all methods": {"on_each_member's_sign": {"agree": 1, "disagree": 0, "too_close_to_tell": 1}, "on_each_pair's_order": {"agree": 1, "disagree": 0}}, "HSE06-D3(BJ) against r²SCAN+rVV10": {"on_each_member's_sign": {"agree": 2, "disagree": 0}, "on_each_pair's_order": {"agree": 1, "disagree": 0}, "mean_difference": 0.09, "mean_absolute_difference_as_percent_of_the_mean_size": 13.7, "mean_absolute_difference_in_changes_between_members_as_percent_of_their_mean_size": 10.3}, "rev-vdW-DF2 against r²SCAN+rVV10": {"on_each_member's_sign": {"agree": 2, "disagree": 0}, "on_each_pair's_order": {"agree": 1, "disagree": 0}, "mean_difference": 0.13, "mean_absolute_difference_as_percent_of_the_mean_size": 19.8, "mean_absolute_difference_in_changes_between_members_as_percent_of_their_mean_size": 15.4}, "RPBE against r²SCAN+rVV10": {"on_each_member's_sign": {"agree": 1, "disagree": 0, "too_close_to_tell": 1}, "on_each_pair's_order": {"agree": 1, "disagree": 0}, "mean_difference": 0.49, "mean_absolute_difference_as_percent_of_the_mean_size": 74.8, "mean_absolute_difference_in_changes_between_members_as_percent_of_their_mean_size": 25.6}}}, {"quantity": "the adsorption energy, in eV", "methods_and_checks": ["Plane-wave PAW DFT on slabs in the DFT code, with no zero-point terms. A learned potential proposed the structures, r²SCAN+rVV10 converged them, and any other method is a single point on those. This sort of step missed our check against measurements. Against 3 measured activation energies of hydrides' and HCl's sticking on Si(001) and Ge(001), with zero-point terms added and the lowest of our mechanisms for each, r²SCAN+rVV10 was off by 0.33 eV on average (98% of their mean size), and too low in each. On the same structures the error was 0.26 eV (77%) in HSE06-D3(BJ), 0.21 eV (62%) in rev-vdW-DF2, 0.19 eV (57%) in RPBE. An apparent activation energy of sticking is only a rough measure of the saddle's energy from the gas. RPBE has no dispersion term, so can put a state that dispersion binds, as it does a large adsorbed molecule, far too high. The methods' agreement is therefore also counted without it."], "members": [{"member": "at the two atoms of the upper terrace's last dimer (bare Si and bare Si)", "note": "Its own record lists a doubt.", "r²SCAN+rVV10": -0.95, "HSE06-D3(BJ)": -0.93, "rev-vdW-DF2": -0.81, "RPBE": -0.48}, {"member": "at two neighbouring rebonded atoms at a step's foot (bare Si and bare Si)", "note": "Its own record lists a doubt.", "r²SCAN+rVV10": -0.95, "HSE06-D3(BJ)": -0.93, "rev-vdW-DF2": -0.8, "RPBE": -0.47}], "agreement": {"margin": 0.03, "all methods but RPBE": {"on_each_member's_sign": {"agree": 2, "disagree": 0}, "on_each_pair's_order": {"agree": 0, "disagree": 0, "too_close_to_tell": 1}}, "all methods": {"on_each_member's_sign": {"agree": 2, "disagree": 0}, "on_each_pair's_order": {"agree": 0, "disagree": 0, "too_close_to_tell": 1}}, "HSE06-D3(BJ) against r²SCAN+rVV10": {"on_each_member's_sign": {"agree": 2, "disagree": 0}, "on_each_pair's_order": {"agree": 0, "disagree": 0, "too_close_to_tell": 1}, "mean_difference": 0.02, "mean_absolute_difference_as_percent_of_the_mean_size": 2.1, "mean_absolute_difference_in_changes_between_members_as_percent_of_their_mean_size": null}, "rev-vdW-DF2 against r²SCAN+rVV10": {"on_each_member's_sign": {"agree": 2, "disagree": 0}, "on_each_pair's_order": {"agree": 0, "disagree": 0, "too_close_to_tell": 1}, "mean_difference": 0.145, "mean_absolute_difference_as_percent_of_the_mean_size": 15.3, "mean_absolute_difference_in_changes_between_members_as_percent_of_their_mean_size": null}, "RPBE against r²SCAN+rVV10": {"on_each_member's_sign": {"agree": 2, "disagree": 0}, "on_each_pair's_order": {"agree": 0, "disagree": 0, "too_close_to_tell": 1}, "mean_difference": 0.475, "mean_absolute_difference_as_percent_of_the_mean_size": 50.0, "mean_absolute_difference_in_changes_between_members_as_percent_of_their_mean_size": null}}}, {"quantity": "the reaction energy, in eV", "methods_and_checks": ["Plane-wave PAW DFT on slabs in the DFT code, with no zero-point terms. A learned potential proposed the structures, r²SCAN+rVV10 converged them, and any other method is a single point on those. This sort of step missed our check against measurements. Against 3 measured activation energies of hydrides' and HCl's sticking on Si(001) and Ge(001), with zero-point terms added and the lowest of our mechanisms for each, r²SCAN+rVV10 was off by 0.33 eV on average (98% of their mean size), and too low in each. On the same structures the error was 0.26 eV (77%) in HSE06-D3(BJ), 0.21 eV (62%) in rev-vdW-DF2, 0.19 eV (57%) in RPBE. An apparent activation energy of sticking is only a rough measure of the saddle's energy from the gas. RPBE has no dispersion term, so can put a state that dispersion binds, as it does a large adsorbed molecule, far too high. The methods' agreement is therefore also counted without it."], "members": [{"member": "at the two atoms of the upper terrace's last dimer (bare Si and bare Si)", "note": "Its own record lists a doubt.", "r²SCAN+rVV10": -2.6, "HSE06-D3(BJ)": -2.48, "rev-vdW-DF2": -2.34, "RPBE": -2.06}, {"member": "at two neighbouring rebonded atoms at a step's foot (bare Si and bare Si)", "note": "Its own record lists a doubt.", "r²SCAN+rVV10": -2.96, "HSE06-D3(BJ)": -2.81, "rev-vdW-DF2": -2.62, "RPBE": -2.31}], "agreement": {"margin": 0.03, "all methods but RPBE": {"on_each_member's_sign": {"agree": 2, "disagree": 0}, "on_each_pair's_order": {"agree": 1, "disagree": 0}}, "all methods": {"on_each_member's_sign": {"agree": 2, "disagree": 0}, "on_each_pair's_order": {"agree": 1, "disagree": 0}}, "HSE06-D3(BJ) against r²SCAN+rVV10": {"on_each_member's_sign": {"agree": 2, "disagree": 0}, "on_each_pair's_order": {"agree": 1, "disagree": 0}, "mean_difference": 0.135, "mean_absolute_difference_as_percent_of_the_mean_size": 4.9, "mean_absolute_difference_in_changes_between_members_as_percent_of_their_mean_size": 8.3}, "rev-vdW-DF2 against r²SCAN+rVV10": {"on_each_member's_sign": {"agree": 2, "disagree": 0}, "on_each_pair's_order": {"agree": 1, "disagree": 0}, "mean_difference": 0.3, "mean_absolute_difference_as_percent_of_the_mean_size": 10.8, "mean_absolute_difference_in_changes_between_members_as_percent_of_their_mean_size": 22.2}, "RPBE against r²SCAN+rVV10": {"on_each_member's_sign": {"agree": 2, "disagree": 0}, "on_each_pair's_order": {"agree": 1, "disagree": 0}, "mean_difference": 0.595, "mean_absolute_difference_as_percent_of_the_mean_size": 21.4, "mean_absolute_difference_in_changes_between_members_as_percent_of_their_mean_size": 30.6}}}]}